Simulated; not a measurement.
{"fragment": "CH3NC(CH2)N", "formula": "C3H5N2", "face": "NiAl(100)", "about": "Part of a network of reactions for the thermal atomic layer deposition of NiAl on itself. The slab was cut from the crystal at rev-vdW-DF2's lattice (a = 2.881 Å), and is 8.6 Å thick, with its lowest 57% of atoms held and Al outermost. In rev-vdW-DF2 its surface energy is 26% above that of the lowest face that was tried, (110), at chemical potentials midway between those of the film's equilibria with its two neighbouring solids. In rev-vdW-DF2's tests of this slab with Cl, CO and an adatom, a finer k-mesh than the energies' moved an energy of adsorption by up to 0.02 eV (1.4%), a wider cell (where the site was the same) by 0.007 eV (0.4%), and more held layers by 0.03 eV (1.9%), where the percentages are of those energies' mean size.", "method": "Plane-wave PAW DFT. rev-vdW-DF2 made the structures and vibrations, from starts that learned potentials proposed, and r²SCAN+rVV10, optB88-vdW and RPBE are single points on those structures. optB88-vdW is close kin to rev-vdW-DF2, so their agreement shows little, and RPBE has no dispersion, so it binds large fragments too weakly. A star marks what is adsorbed. Each fragment is alone in its cell on a clean face, where a film that grows is crowded and rough. Energies are electronic, with no zero-point energy unless they say so. The slab is Al48Ni36, with its lowest 48 atoms held, in a cell of 1.00 nm² by 25 Å, with a dipole correction. Its k-mesh is 2×2 shifted for structures and 3×3 shifted for energies, which are extrapolated from a Gaussian smearing of 0.2 eV. Each energy had a search for lower electronic states. rev-vdW-DF2's also tested for a magnet, and the other methods have spin only where it found one. Free molecules and solids were relaxed in rev-vdW-DF2 too, in cells and meshes of their own, and each method has one cutoff for them and the slab. Atoms count as bonded within 1.22 times the sum of their covalent radii plus 0.1 Å, and hollows of different stacking aren't told apart. Wavenumbers are with the slab held still, so by the reduced mass the stretch of a bond to one of its atoms is too low, by up to about half where that atom is much the lighter.", "search": "The learned potential PET-MAD relaxed 112 starts, which were made by docking it at random sites. It then tried 96 changes to the lowest. Another learned potential relaxed 144 more starts. DFT relaxed 3 of the proposed structures.", "known_errors": ["Against 9 binding energies of H, O and small molecules on Ru, Rh and Ir, derived from measurements, the mean absolute error was 0.33 eV (29% of the mean size) in rev-vdW-DF2, 0.49 (43%) in r²SCAN+rVV10, 0.33 (29%) in optB88-vdW and 0.29 (25%) in RPBE. In rev-vdW-DF2, all of them were too strong. RPBE's error is mostly that of NH₃ and two alkanes, which it binds too weakly or not at all. In rev-vdW-DF2, 7 differences between them of over 0.2 eV (0.61 on average) were 25% off, and 100% had the right sign. So rev-vdW-DF2 missed our pass mark (0.2 eV and 25%, with differences under 50% off and 85% right in sign). Trends between faces are barely tested. No measured case had a halogen, a precursor or a large ligand, or was on Mo or a compound.", "A random 75 early fragments were searched again, about three times as hard and from another seed. In rev-vdW-DF2 that found a state over 0.1 eV lower (3% of a mean formation energy) in 6 of them, by at most 0.8 eV. The larger ones among them had had about 50 to 65 starts on PET-MAD, where later ones have 112."], "first_starts_that_became_something_else_on_PET-MAD": {"CH2CN* + CH3N*": 2}, "formation_energy_eV": {"reaction": "3 CH4(g) + 2 NH3(g) → CH3NC(CH2)N* + 6.5 H2(g)", "rev-vdW-DF2": 0.9, "r²SCAN+rVV10": 1.25, "optB88-vdW": 0.67, "RPBE": 2.57, "range": "1.90 eV, 141% of their mean size (0.58 eV without RPBE)", "signs": "agree"}, "in_rev-vdW-DF2": {"bonded": "C to 1 Al; N to 2 Al; N to 1 Al", "bonds_to_the_slab_Å": {"C1–Al(s)": [2.11], "N5–Al(s)": [1.92, 1.92], "N6–Al(s)": [1.92]}, "own_bonds_Å": {"C1–C4": 1.46, "C4–N5": 1.34, "C4–N6": 1.38, "N6–C7": 1.47}, "bader_charge_e": -2.41, "bader_charges_e": {"C1": -0.54, "C4": 0.87, "N5": -1.74, "N6": -1.35, "C7": 0.32}, "work_function_eV": {"clean": 4.22, "with_it": 3.97}, "largest_move_of_a_slab_atom_Å": 0.17, "poses_and_their_eV_above_it_on_the_structures_mesh": [["C to 1 Al; N to 2 Al; N to 1 Al", 0.0], ["C to 1 Al; N to 2 Al; N to 1 Al", 0.35]], "structure_Å": "C1 0.00 0.00 2.13; H2 0.71 -0.52 2.78; H3 -0.10 1.06 2.40; C4 -1.25 -0.69 1.87; N5 -2.27 -0.04 1.27; N6 -1.29 -2.07 1.88; C7 -0.48 -2.77 2.88; H8 0.61 -2.77 2.66; H9 -0.80 -3.82 2.91; H10 -0.63 -2.33 3.88; Al(s) 0.62 -0.12 0.12; Al(s) -1.94 1.38 0.03; Al(s) -3.45 -0.91 0.04; Al(s) -1.13 -2.62 0.05"}, "run_times": ["a search for a fragment's poses with the learned potential PET-MAD (94 atoms): 501 s on 16 vCPUs (Intel Xeon).", "relaxations with a learned potential, and not DFT (94 atoms): 13 s on one shared H100.", "rev-vdW-DF2 relaxation of a slab, 4 runs (84 to 94 atoms): 47 to 333 s each on 16 vCPUs (AMD EPYC, Intel Xeon).", "rev-vdW-DF2 single point on a slab, with a search for lower electronic states, 3 runs (84 to 94 atoms): 25 to 516 s each on 16 vCPUs (AMD EPYC, Intel Xeon).", "r²SCAN+rVV10 single point on a slab, with a search for lower electronic states, 2 runs (84 to 94 atoms): 141 to 214 s each on 16 vCPUs (AMD EPYC, Intel Xeon).", "optB88-vdW single point on a slab, with a search for lower electronic states, 2 runs (84 to 94 atoms): 37 to 64 s each on 16 vCPUs (AMD EPYC, Intel Xeon).", "RPBE single point on a slab, with a search for lower electronic states, 2 runs (84 to 94 atoms): 30 to 58 s each on 16 vCPUs (AMD EPYC, Intel Xeon).", "rev-vdW-DF2 force constants of an adsorbate by finite differences in the DFT code, 2 runs (94 atoms): 337 to 408 s each on 16 vCPUs (AMD EPYC)."]}